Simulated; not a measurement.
{"formula": "BiCd2O2(AsO4)", "space_group": "Cmc2_1", "property": "electronic permittivity and Born charges", "method": {"name": "HSE06 perturbation theory, with the ions held, on the structure from r²SCAN", "program": "dft", "known_error": "In our tests of HSE06 on 19 crystals without moments, the electronic permittivity was typically 2% from the measured one, and at worst 35% too low."}, "notes": ["The indices and the reflectance, at normal incidence, hold well below the gap and above the vibrations, and the polarisability is by Clausius and Mossotti's relation. A single permittivity is a mean over directions, and the single index and the reflectance follow from the mean electronic permittivity. The principal indices are listed lowest first, and the birefringence is their spread.", "Tensors have x along a and y in the plane of a and b, and a Born tensor is that of the atom at its site's listed position, with a row for each direction of the field. An element's sites are numbered in the structure's order.", "The structure's stability wasn't tested in HSE06.", "The values leave out spin–orbit coupling."], "values": {"electronic_permittivity": 3.91, "refractive_index": 1.98, "principal_refractive_indices": [1.93, 1.951, 2.049], "birefringence": 0.119, "reflectance_below_the_gap": 0.108, "electronic_polarisability_Å3_per_formula_unit": 16.6, "electronic_permittivity_tensor": [[3.81, 0, 0], [0, 3.72, 0], [0, 0, 4.2]], "born_charges_e": [{"site": "Bi", "mean": 3.67, "tensor": [[3.13, 0, 0], [0, 3.18, -0.19], [0, -0.11, 4.69]]}, {"site": "Cd", "mean": 2.58, "tensor": [[2.76, 0.29, 0.16], [0.18, 2.46, 0.02], [-0.01, -0.07, 2.52]]}, {"site": "As", "mean": 3.45, "tensor": [[3.23, 0, 0], [0, 3.21, -0.13], [0, 0.07, 3.92]]}, {"site": "O1", "mean": -2.03, "tensor": [[-1.59, 0, 0], [0, -1.62, 0.14], [0, 0.04, -2.87]]}, {"site": "O2", "mean": -1.94, "tensor": [[-1.84, 0, 0], [0, -2.21, -0.24], [0, -0.18, -1.79]]}, {"site": "O3", "mean": -2.24, "tensor": [[-2.17, -0.11, -0.03], [-0.05, -1.75, 0.36], [-0.04, 1.01, -2.82]]}, {"site": "O4", "mean": -1.91, "tensor": [[-2.06, 0.26, -0.14], [0.35, -2.0, 0.14], [-0.06, 0.06, -1.67]]}]}, "structure": {"cell": {"a": 8.658, "b": 11.981, "c": 5.462}, "sites": [["Bi", "4a", 0, 0.0943, 0], ["Cd", "8b", 0.1961, 0.3961, 0.0049], ["As", "4a", 0, 0.3172, 0.5444], ["O", "4a", 0, 0.3212, 0.2327], ["O", "4a", 0, 0.444, 0.6856], ["O", "8b", 0.1544, 0.0021, 0.2596], ["O", "8b", 0.1609, 0.2537, 0.6526]], "relaxed_in": "r²SCAN", "starting_structure": "a calculated one from the Materials Project"}, "ground_state": {"method": "r²SCAN", "program": "dft", "energy_above_hull_meV_per_atom": 0, "magnetic_order": "none"}, "notes_on_the_results": {"notes": ["The remaining notes are on the crystal's structure and ground state.", "Without spin–orbit coupling, a wide gap in r²SCAN of an oxide of Bi is typically within about 10% of the measured edge of absorption."]}, "run_times": {"this_property": ["HSE06 single point (20 atoms, 16 k-points): 36 s on 16 vCPUs (Intel Xeon).", "HSE06 DFPT permittivity and Born charges with their ground state (20 atoms, 16 k-points, further k-points of its own for the field's response): 2.1 min on 16 vCPUs (Intel Xeon).", "Together these used 43 vCPU-minutes."]}}